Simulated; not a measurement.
{"formula": "AgNiBr4", "space_group": "P2/m", "property": "electric field gradients and quadrupole couplings", "method": {"name": "r²SCAN+U+rVV10 (U = 2.4 eV on Ni)", "program": "our DFT code", "known_error": "In our tests on 74 crystals, none a known magnet or with a U, 83 quadrupole couplings lay typically 10% from the measured ones, but small ones can be far off, and in four salts with nearly degenerate d orbitals Fe's Mössbauer splittings were mostly 1.6 to 3 times too large."}, "notes": ["The gradients are for atoms at rest. Vzz is the tensor's principal value of largest size. A coupling is the size of eQVzz/h, for the isotope's tabulated quadrupole moment Q (Stone, IAEA, INDC(NDS)-0833, 2021). A site's number counts its element's sites in the structure's order.", "The gradient at Ni is less sure than the known error says. In our repeats of gradients over 0.3 × 10²¹ V/m² that passed our other checks, our DFT code's and VASP's sizes differed by over a quarter at 17 of 48 sites of Ni and 12 of 44 of Ir, against 4% of all others.", "The gradients are those of the magnetic state, whose order, uneven filling of the orbitals or slight distortion can give a site a gradient or an asymmetry that the structure's symmetry forbids. Where it makes a site's atoms differ, the largest is given. An NQR line leaves out the hyperfine field of that order, which would split it.", "The remaining notes are on the crystal's structure and ground state.", "r²SCAN+U+rVV10 can choose the wrong magnetic order, or give one to a crystal that really has none."], "caution": "Some of these results are doubtful; see the notes after them.", "values": {"sites": {"Ag": {"Vzz_1e21_V_per_m2": -1.32, "asymmetry": 0.5}, "Ni": {"Vzz_1e21_V_per_m2": -0.39, "asymmetry": 0.99, "isotope": "61Ni", "quadrupole_coupling_size_MHz": 1.54, "highest_NQR_line_MHz": 0.887}, "Br1": {"Vzz_1e21_V_per_m2": -6.55, "asymmetry": 0.16, "Vzz_axis": "at 50° to its shortest bond (to Ni)", "isotope": "79Br", "quadrupole_coupling_size_MHz": 48.9, "highest_NQR_line_MHz": 24.5}, "Br2": {"Vzz_1e21_V_per_m2": -5.15, "asymmetry": 0.81, "Vzz_axis": "at 23° to its shortest bond (to Ni)", "isotope": "79Br", "quadrupole_coupling_size_MHz": 38.5, "highest_NQR_line_MHz": 21.2}}}, "structure": {"cell": {"a": 6.641, "b": 3.736, "c": 6.511, "beta": 110.46}, "sites": [["Ag", "1a", 0, 0, 0], ["Ni", "1e", 0.5, 0.5, 0], ["Br", "2m", 0.2674, 0, 0.7612], ["Br", "2n", 0.2746, 0.5, 0.2478]], "relaxed_in": "r²SCAN+U+rVV10 (U = 2.4 eV on Ni)", "starting_structure": "a calculated one from the Alexandria database"}, "ground_state": {"method": "r²SCAN+U+rVV10", "program": "our DFT code", "energy_above_hull_meV_per_atom": 35, "magnetic_order": "ferromagnetic", "kind_of_order_is_decided_in_this_method": false}, "notes_on_the_results": {"notes": ["By Löwdin's projections, Br1's p orbital along the axis of Vzz holds 1.85 electrons, and the two across it 1.80 each on average; Br2's p orbital along the axis of Vzz holds 1.83 electrons, and the two across it 1.78 each on average. These counts move charge from anions to cations, so they compare only between sites with like neighbours, and to about 0.03 electron. In our tests an imbalance of under 0.2 electron followed the gradient poorly.", "At Ag and Ni, a coarser mesh of k-points may change the gradient by up to a quarter, or by 0.04 × 10²¹ V/m² where it is small.", "Where the asymmetry is near 1, Vzz's sign and axis say little.", "The remaining notes are on the crystal's structure and ground state.", "The magnetic order is undecided, since the lowest states are too close to rank with confidence.", "The electrons with a U may settle in several states, and this is the lowest that a search found in this cell.", "The crystal comes out as a metal with its U, which suits insulators: a U favours moments, and an order of charges or orbitals that would open a gap can be missed."]}, "run_times": {"this_property": ["Our DFT code, r²SCAN+U+rVV10 single point with electric field gradients, 2 runs (6 atoms, spin-polarised): 77 s (1,260 k-points) and 3.5 min (2,640 k-points) on 16 vCPUs (Intel Xeon).", "Our DFT code, r²SCAN+U+rVV10 single point (6 atoms, 640 k-points, spin-polarised): 56 s on 16 vCPUs (Intel Xeon).", "Together these used 91 vCPU-minutes."]}}